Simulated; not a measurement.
{"formula": "La2PtCu3Al4", "space_group": "P-4m2", "property": "orbital make-up of the electronic states", "method": {"name": "r²SCAN, with Löwdin's projections of the states", "program": "our DFT code", "known_error": "In our tests on 61 crystals, our DFT code and VASP agreed within 0.05 eV on a centre and 1 point on a share nine times in ten, but another choice of orbitals often changes a share by 10 to 60% of itself, and typically moves a centre by 0.1 eV, or by 0.3 for an early metal's d and 0.7 for a metal's p."}, "notes": ["Our DFT code projects the states on free atoms' orbitals, made orthogonal by Löwdin's method, and our own script averages over energy, so counts and shares are approximate.", "A shell's centre is the mean energy of the middle 80% of its filled states, over all its element's atoms, and its marks are the means around their 10% and 90% points. Its count includes its share of the bonds, so a formally empty shell has one too.", "Energies are from the Fermi level, and states are counted down to −12 eV, or −17 for La 5d and Al 3p. A shell may have gaps between its marks, so its centre is a mean and needn't be a level. Weight in a distant band can pull a mark far out, and the centre too.", "Densities of states are of both spins, and are converged to about 5%, except beside narrow peaks and in dips. Those at the Fermi level are averaged over about 0.1 eV, so beside a steep edge they take in its tail.", "The rest of the states lies in shells that aren't named, such as most elements' outer s, or in no orbital, as between the atoms. Most metals' empty p shells aren't projected on, so their neighbours' counts and shares take in part of that weight.", "The d shell of La is wide enough to take in part of the neighbours' states, so its weight in the filled states and at the Fermi level can be too high.", "The f shell of La is empty in the free atom, so its count is mixed in from other states, and its weight in the filled states and at the Fermi level depends much on the projection.", "These states are calculated without spin–orbit coupling, which would split Pt 5d."], "structure": {"cell": {"a": 4.285, "c": 10.285}, "sites": [["La", "2g", 0, 0.5, 0.2497], ["Pt", "1a", 0, 0, 0], ["Cu", "1b", 0.5, 0.5, 0], ["Cu", "2g", 0, 0.5, 0.6293], ["Al", "1c", 0.5, 0.5, 0.5], ["Al", "1d", 0, 0, 0.5], ["Al", "2g", 0, 0.5, 0.8746]], "relaxed_in": "r²SCAN", "starting_structure": "a calculated one from the Alexandria database"}, "values": {"filled_shells": {"La 5d": {"electrons_per_atom": 2.3, "centre_eV": -2.22, "lower_mark_eV": -6.0, "upper_mark_eV": -0.2}, "La 4f": {"electrons_per_atom": 0.1, "centre_eV": -1.81, "lower_mark_eV": -4.5, "upper_mark_eV": -0.2}, "Pt 5d": {"electrons_per_atom": 9.0, "centre_eV": -3.75, "lower_mark_eV": -5.1, "upper_mark_eV": -2.1}, "Cu 3d": {"electrons_per_atom": 9.7, "centre_eV": -3.35, "lower_mark_eV": -4.0, "upper_mark_eV": -2.7}, "Al 3p": {"electrons_per_atom": 2.4, "centre_eV": -2.69, "lower_mark_eV": -7.1, "upper_mark_eV": -0.3}}, "states_at_the_fermi_level_per_eV_per_atom": 0.66, "mean_states_per_eV_per_atom_in_ranges_from_the_fermi_level": {"−1.5 to 0 eV": 0.57, "−0.3 to 0 eV": 0.65, "0 to 0.3 eV": 0.6, "0 to 1.5 eV": 0.41}, "shares_at_the_fermi_level_percent": {"La 5d": 38, "Al 3p": 37, "Cu 3d": 6, "Pt 5d": 5, "La 4f": 2, "the rest": 11}, "states_at_the_fermi_level_per_eV_per_atom_of_its_element": {"La 5d": 1.27, "La 4f": 0.081, "Pt 5d": 0.34, "Cu 3d": 0.14, "Al 3p": 0.61}}, "ground_state": {"method": "r²SCAN", "program": "our DFT code", "energy_above_hull_meV_per_atom": 57, "magnetic_order": "none"}, "notes_on_the_results": {"notes": ["Within 1.5 eV of the Fermi level the density of states, per eV and atom and averaged over about 0.1 eV, is highest (0.69) at +0.05 eV. It stays above half of that from −1.58 to +1.13 eV, which reaches beyond those 1.5 eV. Within 1.5 eV of the Fermi level it is lowest (0.30) at +1.40 eV."]}, "run_times": {"this_property": ["Our DFT code, r²SCAN single point with density of states (10 atoms, 256 k-points, 1,575-point k-mesh for the density of states): 28 s on 16 vCPUs (AMD EPYC)."]}}